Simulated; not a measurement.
{"formula": "AgBiVO5", "space_group": "C2/c", "property": "optical response and colour of a metal", "method": {"name": "r²SCAN", "program": "dft", "known_error": "In our tests on 21 metals, its reflectance near 633 nm missed the measured one by 4 percentage points in the median, but by 19 to 28 in copper, TiN and AuAl₂, and in an earlier test by 38 in VN."}, "notes": ["The spectrum is that of independent particles, without local fields or spin–orbit coupling. The free electrons' damping isn't calculated, but taken as 0.1 eV. The transitions between bands are smeared by 0.1 eV, and their lifetimes, which would smooth peaks and dips, are left out.", "A reflectance is a flat surface's at normal incidence, and the colour is that of its mirror reflection in daylight. They and ε are means over polarisations. The film is free-standing and has that mean ε, and the sunlight is AM1.5G. The sphere is far smaller than the wavelength, and a value for a range is a mean over photon energy. The dip is the lowest clear local minimum from 390 to 750 nm, and its place is only rough.", "Correlation, which makes the electrons of a narrow d band heavier, is left out, so the real plasma energies are probably lower.", "The remaining notes are on the crystal's structure and ground state.", "r²SCAN puts Cu's and Ag's filled d levels too high, so such a compound's gap is typically 0.8 to 1.5 eV too narrow, and can close."], "caution": "Some of these results are doubtful; see the notes after them.", "values": {"unscreened_plasma_energy_of_free_electrons_eV": null, "polarisation_of_plasmon_and_onset": "none, as they are those of the mean ε", "lowest_plasmon_eV": null, "interband_onset_eV": null, "reflectance_percent": {"450 nm": 19, "550 nm": 16, "633 nm": 14, "650 nm": 15}, "permittivity_at_633_nm": {"ε1": 4.4, "ε2": 1.0}, "dip_in_reflectance": {"wavelength_nm": 610, "reflectance_percent": 14}, "interband_ε2": {"0.5 eV": 4.5, "0.75 eV": 2.5, "1 eV": 2.8, "1.25 eV": 1.4, "1.5 eV": 1.3, "2 eV": 0.94, "3 eV": 3.0, "5 eV": 5.2}, "colour_CIELAB": {"L*": 47, "a*": -1, "b*": -8, "C*": 8}, "sunlight_absorbed_by_an_opaque_piece_percent": 76, "daylight_through_a_10_nm_film_percent": 85, "width_of_hyperbolic_range_eV": 1.05, "absorption_of_a_small_sphere_in_water_um2_per_um3": {"400 to 700 nm": 6.0, "700 to 1350 nm": 10}, "mean_interband_ε2_from_800_to_2500_nm": 2.2}, "structure": {"cell": {"a": 7.368, "b": 9.109, "c": 7.863, "beta": 114.2}, "sites": [["Ag", "4e", 0, 0.3321, 0.25], ["Bi", "4a", 0, 0, 0], ["V", "4e", 0, 0.6707, 0.25], ["O", "4e", 0, 0.0872, 0.25], ["O", "8f", 0.1045, 0.2198, 0.6369], ["O", "8f", 0.1781, 0.4392, 0.9107]], "relaxed_in": "r²SCAN", "starting_structure": "a calculated one from the Alexandria database"}, "ground_state": {"method": "r²SCAN", "program": "dft", "energy_above_hull_meV_per_atom": 88, "magnetic_order": "none"}, "notes_on_the_results": {"notes": ["In this method it is a semimetal, whose few free carriers depend on how the Fermi level is smeared. Their plasma energy comes out about 1.1 eV (1.9 along c, 0.2 along b and 0.2 perpendicular to the bc plane), which is too rough to count as a value, and the plasmon gets none either.", "Up to 8 eV, the mean ε₂ of the transitions between bands has local peaks of 3.5 at 3.2 eV, 5.4 at 4.9 eV and 5.7 at 6.7 eV. It is already over 1 at 0.3 eV, the lowest energy that is looked at, so no onset is given. But it falls under 1 higher up. Counting only energies below 5 eV, it stays there longest from 1.96 eV, and that stretch ends at 2.33 eV.", "At 633 nm, by axis, ε is 1.1 + 1.4i along c, 5.8 + 0.45i perpendicular to the bc plane and 6.2 + 1.2i along b. Depending on the polarisation, the reflectance runs from 7 to 19%, a contrast of 12 points.", "Between 0.5 and 5 eV, a small sphere of it in water absorbs with its most prominent peak at 1.33 eV, where its cross-section for each volume is 18 μm² per μm³ and ε is −3.1 + 2.7i for the polarisation that absorbs most. By 5 eV that cross-section has risen further, to 39. The sphere's plasmon needs ε₁ near −3.5 and a small ε₂.", "From 0.31 eV to 1.36 eV the crystal is hyperbolic: ε₁ is negative for one polarisation and positive for another, and in both larger in size than ε₂. The loss matters least at 0.56 eV, where ε is −37 + 9.2i along c and 4.9 + 0.38i perpendicular to the bc plane. Its lower end is set by the negative ε₁, and just beyond it ε is −122 + 126i along c. Its upper end is set by the negative ε₁, and just beyond it ε is −2.5 + 2.6i along c.", "The remaining notes are on the crystal's structure and ground state.", "The crystal's relaxation moved far from the starting structure."]}, "run_times": {"this_property": ["r²SCAN single point with independent-particle optics (16 atoms, 288 k-points, 144-point k-mesh for the optics, 162 bands, k·p interpolation between the k-points): 63 s on 16 vCPUs (AMD EPYC)."]}}